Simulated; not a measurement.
{"formula": "CsAuThTe3", "space_group": "Cmcm", "property": "refractive index and optical absorption", "method": {"name": "r²SCAN+rVV10 by independent particles, moved to HSE06's gap, without excitons, local fields, phonons or spin–orbit coupling", "program": "dft", "known_error": "In our tests on 54 crystals with direct gaps over 1.2 eV, it missed the refractive index measured below the gap by 3% on average, while Abbe numbers were about a quarter too high, and absorption near the edge was often only half the measured."}, "notes": ["If p, d or f levels of Au and Te form a band edge, spin–orbit coupling mixes them, which can brighten a weak or forbidden transition, though not one that parity forbids, and can shrink the spread between polarisations.", "The onsets share the error of HSE06's gap. In our tests on 150 semiconductors to which it gave 1 to 4 eV, HSE06 missed the measured gap by 0.3 eV on average, and was up to about 1 eV too narrow in ionic ones.", "The remaining notes are on the crystal's structure and ground state.", "The gap in r²SCAN+rVV10 is typically 20 to 30% too narrow, by our tests."], "caution": "Some of these results are doubtful; see the notes after them.", "structure": {"cell": {"a": 4.479, "b": 16.741, "c": 11.585}, "sites": [["Cs", "4c", 0, 0.2507, 0.25], ["Au", "4c", 0, 0.535, 0.25], ["Th", "4a", 0, 0, 0], ["Te", "4c", 0, 0.9324, 0.25], ["Te", "8f", 0, 0.3727, 0.5516]], "relaxed_in": "r²SCAN+rVV10", "starting_structure": "a calculated one from the Open Quantum Materials Database"}, "values": {"refractive_index_at_long_wavelengths": 2.79, "electronic_permittivity": 7.78, "refractive_index_at_589_nm": 3.3, "refractive_index_at_589_nm_by_polarisation": {"along a": 3.42, "along b": 3.07, "along c": 3.41}, "birefringence_at_long_wavelengths": 0.266, "birefringence_at_589_nm": 0.347, "abbe_number": null, "onset_of_direct_absorption_at_1_per_μm_eV": 2.1, "onset_above_band_gap_eV": 0.53, "onset_of_direct_absorption_at_10_per_μm_eV": 2.66, "direct_absorption_at_589_nm_per_μm": 1.0, "efficiency_of_an_ideal_solar_cell_0.5_μm_thick_by_direct_absorption_percent": 18.6}, "ground_state": {"method": "r²SCAN+rVV10", "program": "dft", "energy_above_hull_meV_per_atom": 0, "magnetic_order": "none"}, "notes_on_the_results": {"notes": ["Every transition is moved up by 0.25 eV, which makes the least direct gap 1.58 eV, as in HSE06. That is also its band gap, to within 0.02 eV.", "The transition across r²SCAN+rVV10's least direct gap, at Γ, is weak: its Kane energy 2|p|²/m is 0.02 eV, as a mean over polarisations (0.06 along a, 0.00 along b and 0.00 along c). The first transition at that point whose mean Kane energy is 1 eV or more lies 0.80 eV higher.", "Direct absorption that is under 1 per μm, but can still matter in a thick piece, begins at the least direct gap of 1.58 eV.", "Some polarisation reaches 1 per μm at 1.82 eV, and at 2.28 eV all of them do, a spread of 0.46 eV. By axis, it is first reached at 1.82 eV along a, 2.12 eV along b and 2.28 eV along c.", "Up to 9 eV, the mean ε₂, smoothed by 0.1 eV, has peaks of 14 at 3.2 eV and 8.0 at 6.0 eV.", "Light of 589 nm lies above the direct gap, so the index there is the real part of a complex one, which we haven't tested and which can change fast with the wavelength. The mean index rises by 0.4480 from 656 to 486 nm, for an Abbe number of 5.1, which doesn't count, since the crystal absorbs at or near those wavelengths.", "Sunlight (AM1.5G) offers 26.7 mA/cm² above the band gap of 1.56 eV, of which a film 500 nm thick on a mirror, with no reflection at its front, absorbs 16.1. With only the radiative loss of a perfect absorber with that gap, a film's efficiency would be 18.6%.", "Spin–orbit coupling, which is left out, narrows the least direct gap by 0.13 eV, and may move the onsets by as much."]}, "run_times": {"this_property": ["HSE06 single point (12 atoms, 48 k-points): 46 s on 32 vCPUs (Intel Xeon).", "r²SCAN+rVV10 single point with independent-particle optics (12 atoms, 40 k-points, 20-point k-mesh for the optics, 186 bands, k·p interpolation between the k-points): 2.4 min on 4 vCPUs (Intel Xeon).", "r²SCAN+rVV10 single point with independent-particle optics (12 atoms, 40 k-points, 1 k-point for the optics, 45 empty bands): 58 s on 4 vCPUs (Intel Xeon).", "Together these used 38 vCPU-minutes."]}}